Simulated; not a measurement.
{"formula": "Y4Ge2SeS", "space_group": "P2/m", "property": "band gap", "method": {"name": "HSE06, without phonons or spin–orbit coupling", "program": "dft", "known_error": "In our tests HSE06 closed several narrow gaps, of up to 0.3 eV, and an optical one of 0.75 eV. A zero can also be false where the real crystal has a lower symmetry."}, "notes": ["The calculation keeps the crystal's symmetry, so it could miss a gap that needs orbitals or charges to order, or atoms to pair."], "structure": {"cell": {"a": 7.099, "b": 4.093, "c": 7.119, "beta": 109.4}, "sites": [["Y", "2m", 0.257, 0, 0.7612], ["Y", "2n", 0.2507, 0.5, 0.2416], ["Ge", "1a", 0, 0, 0], ["Ge", "1e", 0.5, 0.5, 0], ["Se", "1f", 0, 0.5, 0.5], ["S", "1g", 0.5, 0, 0.5]], "relaxed_in": "r²SCAN", "starting_structure": "a calculated one from the Alexandria database"}, "values": {"band_gap_eV": 0.0}, "ground_state": {"method": "r²SCAN", "program": "dft", "energy_above_hull_meV_per_atom": 32, "band_gap_eV": 0.0, "magnetic_order": "none"}, "run_times": {"this_property": ["HSE06 single point with band energies (8 atoms, 80 k-points, bands at 9 k-points): 23 s on 16 vCPUs (AMD EPYC)."]}}